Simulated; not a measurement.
{"formula": "Ca6Al7O16", "space_group": "I-43d", "property": "lattice thermal conductivity", "of": {"temperature_K": 600}, "method": {"name": "the phonons' Boltzmann equation with three-phonon, four-phonon and isotope scattering but none by electrons, and wave-like tunnelling between branches, on forces from r²SCAN", "program": "The DFT code, phono3py 4.13 and FourPhonon 1.3, with our own scripts for the force constants", "known_error": "In our test on six metals, against the lattice's part in published calculations that have the electrons' scattering, three came within 15% and three were about 2 to 4 times too high, and four carbides and nitrides that we checked for their high values were 4 to 9 times too high."}, "notes": ["The crystal is taken as perfectly ordered, and any mixing of its elements on one kind of site, as in a solid solution, would usually lower the conductivity, and greatly if their masses differ widely.", "The conductivity is a mean over directions, for the perfect lattice as it is at 0 K, whether or not that survives to this temperature.", "The force constants were fitted to the forces in 26 randomly displaced supercells, without the long-range forces of Born charges, which need a gap.", "In r²SCAN the crystal has no gap, or one of under 0.1 eV. Heat that electrons carry, which is most of a good metal's, is left out, and so is their scattering of phonons. In our test, InAs, InSb and black phosphorus, whose calculated gaps are under 0.1 eV, came within 13% of their measured conductivities. Cu, TiC and θ-TaN came within 15% of the lattice's part in published calculations that have that scattering, but W was 4 times as high. Al was about 2 to 3.5 times as high as published even without it. TiN, HfN, TaC and NbC, which were checked for their high values, were 4 to 9 times as high as published lattice parts.", "The strongest bonds set the cubic forces' share, which says little of a loosely held atom.", "The carriers' medians are weighted by the heat that each mode carries, and that of the free path needn't be the product of the other two. These medians follow whichever modes still carry the heat, so more scattering can raise them.", "Branches are counted from the lowest at each wavevector.", "The phonons' mesh has 125 wavevectors, and a listed mode's share of the heat is that of all its equivalent wavevectors together. The modes nearest Γ also stand for the longer waves that the mesh misses, so their shares, and those of the lowest frequencies, depend on the mesh.", "Tunnelling between branches is in the conductivity, and is left out of the shares of the heat and of the medians. Tunnelling isn't calculated again for any figure in grains, with one isotope or without four-phonon scattering.", "The grains' walls are taken to scatter every phonon.", "The heat capacity and the diffusivity too are the vibrations' alone.", "The supercells' electrons are smeared by 0.2 eV, which weakens any anomaly that comes from the Fermi surface.", "Wavevectors q are in the reciprocal axes of the conventional cell."], "caution": "Some of these results are doubtful; see the notes after them.", "structure": {"cell": {"a": 11.996}, "sites": [["Ca", "24d", 0.1119, 0, 0.25], ["Al", "12a", 0.375, 0, 0.25], ["Al", "16c", 0.233, 0.233, 0.233], ["O", "16c", 0.0661, 0.0661, 0.0661], ["O", "48e", 0.0353, 0.0558, 0.65]], "relaxed_in": "r²SCAN", "starting_structure": "a calculated one from the Materials Project"}, "values": {"conductivity_W_per_m_K": 2.6, "isotopically_pure_conductivity_W_per_m_K": 2.6, "conductivity_in_100_nm_grains_W_per_m_K": 2.1, "lattice_thermal_diffusivity_mm2_per_s": 1.0, "isochoric_heat_capacity_MJ_per_m3_K": 2.52, "heat_carriers": {"median_free_path_nm": 37, "median_speed_km_per_s": 4.3, "median_lifetime_ps": 5.5, "percent_of_heat_capacity_that_carries_half_the_heat": 0.21}, "frequency_below_which_heat_is_carried_cm-1": {"50%": 61, "90%": 110}, "percent_of_heat_by_frequency_cm-1": {"0 to 40": 31, "40 to 60": 13, "60 to 80": 34, "80 to 100": 6, "100 to 120": 6, "120 to 140": 2, "140 to 160": 1, "160 to 180": 1, "180 to 200": 1, "over 200": 5}, "percent_of_heat_by_branch": {"1": 35, "2": 27, "3": 24, "4": 2, "5": 1, "6": 1, "7 to 174": 9}, "modes_that_carry_the_most_heat": [{"branch": 1, "at": "q = (1/5, 1/5, 0)", "equivalent_wavevectors": 12, "frequency_cm-1": 35, "speed_km_per_s": 4.4, "lifetime_ps": 19, "percent_of_heat": 18.6}, {"branch": 3, "at": "q = (1/5, 1/5, 0)", "equivalent_wavevectors": 12, "frequency_cm-1": 64, "speed_km_per_s": 7.8, "lifetime_ps": 5.7, "percent_of_heat": 17.4}, {"branch": 2, "at": "q = (1/5, 1/5, 0)", "equivalent_wavevectors": 12, "frequency_cm-1": 36, "speed_km_per_s": 4.5, "lifetime_ps": 12, "percent_of_heat": 12.3}, {"branch": 1, "at": "q = (2/5, 1/5, 1/5)", "equivalent_wavevectors": 24, "frequency_cm-1": 60, "speed_km_per_s": 4.1, "lifetime_ps": 5.4, "percent_of_heat": 6.8}, {"branch": 2, "at": "q = (2/5, 1/5, 1/5)", "equivalent_wavevectors": 24, "frequency_cm-1": 61, "speed_km_per_s": 4.3, "lifetime_ps": 4.5, "percent_of_heat": 6.2}, {"branch": 2, "at": "q = (2/5, 0, 0)", "equivalent_wavevectors": 6, "frequency_cm-1": 49, "speed_km_per_s": 4.2, "lifetime_ps": 8.8, "percent_of_heat": 3.2}, {"branch": 1, "at": "q = (2/5, 0, 0)", "equivalent_wavevectors": 6, "frequency_cm-1": 49, "speed_km_per_s": 4.2, "lifetime_ps": 8.8, "percent_of_heat": 3.2}, {"branch": 1, "at": "q = (3/5, 1/5, 0)", "equivalent_wavevectors": 24, "frequency_cm-1": 75, "speed_km_per_s": 3.7, "lifetime_ps": 3.4, "percent_of_heat": 3.1}], "heat_capacity_weighted_anharmonic_linewidth_percent_of_frequency": 4.7, "cubic_forces_at_classical_thermal_displacements_percent_of_harmonic": 23, "four_phonon_percent_of_heat_carrying_phonons_scattering": 7, "tunnelling_percent_of_conductivity": 37}, "ground_state": {"method": "r²SCAN", "program": "dft", "energy_above_hull_meV_per_atom": 0, "magnetic_order": "none"}, "notes_on_the_results": {"notes": ["The conductivity would be 5% higher without four-phonon scattering, and unchanged in the relaxation-time approximation.", "Our own correction for the longest sound waves, which phono3py's mesh samples poorly, gives 16% of the conductivity.", "At 600 K its phonons are strongly damped. Heat then also shifts their frequencies, which is left out, and can change the value by a third or more.", "A separate calculation of its harmonic spectrum, by frozen waves, found no imaginary mode at its own wavevectors.", "The remaining notes are on the crystal's structure and ground state.", "The ground state's Fermi level lies about 0.9 eV above a gap of about 4.0 eV, with 2 electrons between them for every 58 atoms."]}, "run_times": {"this_property": ["Drawing of randomly displaced supercells: 4 s on 4 vCPUs (Intel Xeon).", "r²SCAN single point, 30 runs: from 63 s (232 atoms, 4 k-points) to 15 min (290 atoms, 2×2×2 k-mesh) on 16 vCPUs, summing to 94 min.", "phono3py and FourPhonon, phonon Boltzmann transport with three-phonon scattering and randomly sampled four-phonon processes, after a fit of force constants to given forces (58 atoms, 125 three-phonon q-points): 5.5 min on 16 vCPUs (Intel Xeon).", "Together these used 27 vCPU-hours."]}}